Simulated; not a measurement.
{"formula": "Cs2ThI5Cl", "space_group": "I4mm", "property": "effective masses", "method": {"name": "r²SCAN+rVV10 without spin–orbit coupling or phonons, as the bare bands' conductivity masses, averaged over each edge's carriers at 300 K", "program": "The DFT code and BoltzTraP2 26.3.1", "known_error": "We have no test on the bands of thorium, whose masses depend strongly on the functional."}, "notes": ["A carrier's mass is the harmonic mean over directions.", "The distance to the next band is the least at one k-point, among the states within 0.1 eV of the edge.", "Spin–orbit coupling splits a degenerate valence top, and can make the holes' density-of-states mass lighter.", "In reality an actinide's 5f bands are much changed by spin–orbit coupling and by correlation, which are left out, so the figures for any edge that is made of them are only a rough guide.", "The remaining notes are on the crystal's structure and ground state.", "The gap of a halide in r²SCAN+rVV10 is typically 25 to 35% too narrow, by our tests.", "With spin–orbit coupling a gap in r²SCAN+rVV10 is usually too narrow, so it needn't be nearer the real one than the gap without."], "caution": "The crystal's structure or ground state is in some doubt; see the notes after the results.", "structure": {"cell": {"a": 8.465, "c": 11.425}, "sites": [["Cs", "4b", 0, 0.5, 0], ["Th", "2a", 0, 0, 0.2431], ["I", "2a", 0, 0, 0.51], ["I", "8c", 0.2564, 0.2564, 0.2523], ["Cl", "2a", 0, 0, 0.0121]], "relaxed_in": "r²SCAN+rVV10", "starting_structure": "a calculated one from the Alexandria database"}, "values": {"electron_mass_mₑ": 1.6, "electron_masses_by_direction_mₑ": {"in the ab plane": 1.1, "along c": 9.7}, "electron_density_of_states_mass_mₑ": 1.9, "effective_density_of_conduction_states_at_300_K_per_cm3": 6.8e+19, "conduction_bottom_at": "Γ", "distance_to_the_next_conduction_band_eV": 0.05, "hole_mass_mₑ": 1.2, "hole_masses_by_direction_mₑ": {"in the ab plane": 1.5, "along c": 0.85}, "hole_density_of_states_mass_mₑ": 3.2, "effective_density_of_valence_states_at_300_K_per_cm3": 1.5e+20, "valence_top_at": "Γ", "distance_to_the_next_valence_band_eV": 0.0}, "ground_state": {"method": "r²SCAN+rVV10", "program": "dft", "energy_above_hull_meV_per_atom": 13, "magnetic_order": "none"}, "notes_on_the_results": {"notes": ["Two bands meet at the valence top, to within 5 meV.", "The remaining notes are on the crystal's structure and ground state.", "Another structure of this formula, one from our own calculations in space group Cm, lies 6 meV per atom below the crystal."]}, "run_times": {"this_property": ["r²SCAN+rVV10 single point with band energies, 2 runs (9 atoms, 3×3×3 k-mesh): 18 s (bands at 15 k-points) and 29 s (bands at 18 k-points) on 4 vCPUs (Intel Xeon).", "r²SCAN+rVV10 single point with band energies, 4 runs (9 atoms, 3×3×3 k-mesh): from 16 s (bands at 112 k-points) to 45 s (bands at 320 k-points) on 16 vCPUs, summing to 1.8 min.", "BoltzTraP2, band interpolation and Boltzmann transport (9 atoms, 12 bands, 366 irreducible k-points): 10 s on 4 vCPUs (AMD EPYC).", "Together these used 33 vCPU-minutes."]}}